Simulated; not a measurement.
{"formula": "CdSnAsP", "space_group": "I2_12_12_1", "property": "effective masses", "method": {"name": "r²SCAN+rVV10 without spin–orbit coupling or phonons, as the bare bands' conductivity masses, averaged over each edge's carriers at 300 K", "program": "The DFT code and BoltzTraP2 26.3.1"}, "notes": ["A carrier's mass is the harmonic mean over directions.", "The distance to the next band is the least at one k-point, among the states within 0.1 eV of the edge.", "A density-of-states mass gives the effective density of states at 300 K, and can lie under the conductivity mass where a band isn't parabolic.", "Spin–orbit coupling on its heavy atoms can change the masses markedly."], "caution": "Some of these results are doubtful; see the notes after them.", "values": {"electron_mass_mₑ": 0.046, "electron_masses_by_direction_mₑ": {"along c": 0.042, "along a": 0.046, "along b": 0.052}, "electron_density_of_states_mass_mₑ": 0.041, "effective_density_of_conduction_states_at_300_K_per_cm3": 2.1e+17, "conduction_bottom_at": "Γ", "distance_to_the_next_conduction_band_eV": 1.15, "hole_mass_mₑ": 0.36, "hole_masses_by_direction_mₑ": {"along c": 0.3, "along a": 0.36, "along b": 0.44}, "hole_density_of_states_mass_mₑ": 0.5, "effective_density_of_valence_states_at_300_K_per_cm3": 8.9e+18, "valence_top_at": "Γ", "distance_to_the_next_valence_band_eV": 0.0}, "structure": {"cell": {"a": 5.97, "b": 6.038, "c": 11.778}, "sites": [["Cd", "4c", 0, 0.25, 0.1158], ["Sn", "4c", 0, 0.25, 0.6238], ["As", "4a", 0.2478, 0, 0.25], ["P", "4b", 0.25, 0.5122, 0]], "relaxed_in": "r²SCAN+rVV10", "starting_structure": "a calculated one, made by putting other elements into a structure from the Materials Project or the Crystallography Open Database and relaxing it with the learned potential PET-OMat"}, "ground_state": {"method": "r²SCAN+rVV10", "program": "dft", "energy_above_hull_meV_per_atom": 4, "magnetic_order": "none"}, "notes_on_the_results": {"notes": ["The gap of these bands, 0.39 eV, is well under HSE06's with spin–orbit coupling, 0.69, so a light band's mass is probably too light.", "The remaining notes are on the crystal's structure and ground state.", "In r²SCAN+rVV10, a gap as narrow as this crystal's is often half the real one, or less."], "on_the_method": {"known_error": "These bands' gap is far from HSE06's, which our tests don't cover, and a light band's mass can then be off by a factor of two or more."}}, "run_times": {"this_property": ["r²SCAN+rVV10 single point with band energies (8 atoms, 135 k-points, bands at 48 k-points): 20 s on 4 vCPUs (AMD EPYC).", "r²SCAN+rVV10 single point with band energies, 5 runs (8 atoms, 135 k-points): from 15 s (bands at 266 k-points) to 27 s (bands at 169 k-points) on 16 vCPUs (AMD EPYC), summing to 1.7 min.", "BoltzTraP2, band interpolation and Boltzmann transport (8 atoms, 4 bands, 719 irreducible k-points): 23 s on 4 vCPUs (AMD EPYC).", "Together these used 30 vCPU-minutes."]}}